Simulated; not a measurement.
{"material": "RhSb on Si(111)", "family": "metallic compounds on silicon and germanium", "design": {"semiconductor": "Si", "face": "(111)", "contact": "RhSb"}, "name": "RhSb on Si(111)", "semiconductor": "Si", "semiconductor_face": "(111)", "contact": "RhSb", "contact_structure": "relaxed from COD 9009911", "contact_space_group": "Pnma", "spin": "none, so any magnetic order is left out", "terminating_element": null, "segregated_element": null, "method": "Periodic cells of alternating semiconductor and contact, each with two interfaces and its own orientation of the contact, which takes the strain. The learned potential PET-MAD chose each cell's endings and arrangement. Our DFT code then relaxed all but the semiconductor's middle in r²SCAN (PAW, 480 eV). A barrier joins r²SCAN's Fermi level to the bulk's HSE06 band edges through the electrostatic potential in that middle, with spin–orbit coupling in the valence edge. It and the interface energy are means of the cell's two interfaces. The interface energy is against the bulk semiconductor and the strained contact, whose strain energy is the learned potential's, at the chemical potentials given, which are in the middle of any range that is left free, and against the pure element for any added atoms. That with no reservoir has each cell at the potentials that favour it least, of those that the two crystals allow. A relaxation has settled once its forces are under 0.12 eV/Å and the next step promises under 0.03 eV, or once they are under 0.35 eV/Å and two steps have gained under 0.03 eV.", "check_against_measurements": {"summary": "This method failed its comparison with measurements on such contacts. Against published barriers of 12 compound contacts on Si and Ge, half of them sputtered nitrides and most with one reading, it was 0.30 eV off (root mean square). The difference between two contacts was 0.36 eV off, which is worse than the 0.26 eV of predicting none, and had the right sign in only 7 of 18 pairs that differ by 0.2 eV or more. Three of the nitrides, including the worst miss, had an amorphous layer at the interface, which the calculation lacks, but it fails without them too. SiGe and interface energies are unchecked. So these values are this method's, and aren't known to be a real contact's.", "properties": {}}, "notes": ["every interface is clean and at 0 K; the search lets the outer 3 to 4 Å of each crystal mix, which for a reactive metal can take up most or all of the contact, as that may be only 11 Å thick", "the search is short and can miss the lowest arrangement, and the barriers have no image lowering or band bending", "the k-mesh is shifted to leave out the zone's centre, so states at a band's very edge aren't sampled; a negative barrier means that the Fermi level lies in the band, and its size is rough", "VASP supplied the band edges' small steps from the k-mesh to the true extrema, and the spin–orbit shift"], "caution": "Some of these results are doubtful; see the notes after them.", "electron_barrier_eV": 0.34, "hole_barrier_eV": 0.78, "hse06_band_gap_eV": 1.12, "interface_energy_J_per_m2": -0.09, "interface_energy_with_no_reservoir_J_per_m2": 0.57, "values_are": "means over the cells", "cells_without_a_result": 0, "barrier_standard_error_eV": 0.14, "barrier_standard_error_is": "from the 0.14 eV by which such a contact's cells usually scatter", "chemical_potentials_against_the_elements_eV": {"Si": 0.0, "Rh": -0.52, "Sb": -0.52}, "cells": [{"contact_face": "(100)", "contact_strains_percent": [4.2, -0.9], "area_angstrom2": 51.3, "formula": "Rh24Sb16Si72", "electron_barrier_eV": 0.34, "hole_barrier_eV": 0.78, "interface_energy_J_per_m2": -0.09, "k_mesh": [4, 4, 1], "largest_force_eV_per_angstrom": 0.068, "relaxation_settled": true, "thickest_mixed_layer_angstrom": 1.1, "contact_atoms": 40, "contact_atoms_over_3.6_angstrom_from_the_semiconductors": 20, "structure_from_the_learned_potential": {"lattice_angstrom": [[7.693, 0.0, 0.0], [-3.846, 6.662, 0.0], [-0.008, -2.219, 41.622]], "species": ["Rh", "Rh", "Rh", "Rh", "Sb", "Sb", "Sb", "Sb", "Rh", "Rh", "Rh", "Rh", "Si", "Si", "Si", "Si", "Rh", "Rh", "Si", "Si", "Si", "Si", "Si", "Si", "Si", "Si", "Si", "Si", "Si", "Si", "Si", "Si", "Si", "Si", "Si", "Si", "Si", "Si", "Si", "Si", "Si", "Si", "Si", "Si", "Si", "Si", "Si", "Si", "Si", "Si", "Si", "Si", "Si", "Si", "Si", "Si", "Si", "Si", "Si", "Si", "Si", "Si", "Si", "Si", "Si", "Si", "Si", "Si", "Si", "Si", "Si", "Si", "Si", "Si", "Si", "Si", "Si", "Si", "Si", "Si", "Si", "Si", "Rh", "Rh", "Si", "Si", "Si", "Si", "Rh", "Rh", "Rh", "Rh", "Sb", "Sb", "Sb", "Sb", "Rh", "Rh", "Rh", "Rh", "Sb", "Sb", "Sb", "Sb", "Rh", "Rh", "Rh", "Rh", "Sb", "Sb", "Sb", "Sb"], "cartesian_positions_angstrom": [[3.691, 4.277, -17.901], [5.572, 0.923, -17.857], [0.247, 4.563, -17.835], [2.21, 1.139, -17.817], [-1.876, 3.294, -16.615], [3.875, 6.595, -16.593], [1.951, 3.28, -16.261], [0.031, 6.586, -16.078], [3.94, 4.436, -14.837], [5.946, 1.114, -14.831], [1.759, 1.018, -14.787], [-0.037, 4.248, -14.752], [3.875, 2.145, -14.053], [1.926, 5.533, -13.94], [-1.849, 5.532, -13.803], [0.014, 2.117, -13.637], [2.013, 3.256, -12.979], [5.72, 3.243, -12.922], [1.941, 5.562, -11.52], [3.846, 2.255, -11.466], [-1.908, 5.554, -11.43], [0.011, 2.282, -11.264], [0.026, 6.674, -10.708], [3.851, 6.656, -10.672], [1.966, 3.416, -10.526], [5.74, 3.391, -10.497], [0.012, 6.665, -8.319], [3.85, 6.655, -8.297], [1.938, 3.33, -8.187], [5.765, 3.323, -8.165], [1.932, 1.088, -7.477], [0.007, 4.46, -7.464], [5.776, 1.083, -7.465], [3.849, 4.461, -7.442], [1.923, 1.11, -5.104], [0.0, 4.442, -5.104], [5.77, 1.11, -5.104], [3.846, 4.442, -5.104], [3.846, 2.221, -4.318], [1.923, 5.552, -4.318], [0.0, 2.221, -4.318], [-1.923, 5.552, -4.318], [3.846, 2.221, -1.963], [1.923, 5.552, -1.963], [0.0, 2.221, -1.963], [-1.923, 5.552, -1.963], [-1.923, 3.331, -1.178], [-3.846, 6.662, -1.178], [1.923, 3.331, -1.178], [0.0, 6.662, -1.178], [-1.923, 3.331, 1.178], [-3.846, 6.662, 1.178], [1.923, 3.331, 1.178], [0.0, 6.662, 1.178], [0.0, 4.442, 1.963], [1.923, 1.11, 1.963], [3.846, 4.442, 1.963], [5.77, 1.11, 1.963], [0.0, 4.442, 4.318], [1.923, 1.11, 4.318], [3.846, 4.442, 4.318], [5.77, 1.11, 4.318], [1.923, 5.552, 5.104], [3.846, 2.221, 5.104], [-1.923, 5.552, 5.104], [0.0, 2.221, 5.104], [-1.944, 5.563, 7.442], [3.824, 2.227, 7.463], [0.02, 2.205, 7.466], [1.939, 5.535, 7.478], [-1.916, 3.335, 8.161], [-0.007, 6.651, 8.182], [-3.844, 6.658, 8.298], [1.914, 3.324, 8.32], [-1.967, 3.393, 10.492], [3.748, 0.008, 10.52], [-0.0, -0.003, 10.673], [1.897, 3.32, 10.709], [5.707, 1.136, 11.264], [3.831, 4.433, 11.433], [-0.036, 4.461, 11.464], [1.903, 1.104, 11.515], [-1.83, 3.337, 12.918], [0.016, 6.557, 12.972], [5.854, 1.052, 13.633], [3.821, 4.378, 13.811], [1.931, 1.105, 13.936], [0.05, 4.384, 14.042], [4.032, 2.158, 14.75], [2.065, 5.658, 14.783], [-0.099, 2.087, 14.827], [-1.958, 5.474, 14.825], [1.972, 3.275, 16.077], [0.02, 6.62, 16.268], [-3.806, 6.607, 16.584], [5.773, 3.276, 16.604], [1.742, 5.321, 17.818], [3.621, 2.081, 17.825], [0.254, 2.308, 17.85], [-1.711, 5.596, 17.898], [5.796, 1.051, 19.033], [3.87, 4.393, 19.102], [0.021, 4.372, 19.593], [1.932, 1.059, 19.585], [2.203, 5.667, 20.788], [4.121, 2.289, 20.77], [-2.139, 5.379, 20.85], [-0.229, 2.006, 20.826], [0.038, 6.604, 22.036], [1.959, 3.295, 22.018], [-1.896, 3.275, 22.52], [-3.816, 6.613, 22.58]]}, "structure_relaxed_in_r2scan": {"lattice_angstrom": [[7.693, 0.0, 0.0], [-3.846, 6.662, 0.0], [-0.009, -2.226, 41.583]], "species": ["Rh", "Rh", "Rh", "Rh", "Sb", "Sb", "Sb", "Sb", "Rh", "Rh", "Rh", "Rh", "Si", "Si", "Si", "Si", "Rh", "Rh", "Si", "Si", "Si", "Si", "Si", "Si", "Si", "Si", "Si", "Si", "Si", "Si", "Si", "Si", "Si", "Si", "Si", "Si", "Si", "Si", "Si", "Si", "Si", "Si", "Si", "Si", "Si", "Si", "Si", "Si", "Si", "Si", "Si", "Si", "Si", "Si", "Si", "Si", "Si", "Si", "Si", "Si", "Si", "Si", "Si", "Si", "Si", "Si", "Si", "Si", "Si", "Si", "Si", "Si", "Si", "Si", "Si", "Si", "Si", "Si", "Si", "Si", "Si", "Si", "Rh", "Rh", "Si", "Si", "Si", "Si", "Rh", "Rh", "Rh", "Rh", "Sb", "Sb", "Sb", "Sb", "Rh", "Rh", "Rh", "Rh", "Sb", "Sb", "Sb", "Sb", "Rh", "Rh", "Rh", "Rh", "Sb", "Sb", "Sb", "Sb"], "cartesian_positions_angstrom": [[3.704, 4.301, -17.919], [5.577, 0.887, -17.877], [0.215, 4.616, -17.84], [2.223, 1.144, -17.831], [-1.885, 3.297, -16.589], [3.872, 6.579, -16.514], [1.946, 3.306, -16.303], [0.04, 6.606, -16.064], [3.939, 4.391, -14.803], [5.941, 1.154, -14.833], [1.808, 1.075, -14.808], [-0.011, 4.253, -14.779], [3.877, 2.125, -13.968], [1.953, 5.542, -13.941], [-1.848, 5.549, -13.854], [0.024, 2.131, -13.643], [2.007, 3.272, -12.948], [5.738, 3.266, -12.916], [1.93, 5.522, -11.518], [3.841, 2.235, -11.425], [-1.916, 5.525, -11.461], [-0.018, 2.243, -11.254], [0.016, 6.64, -10.715], [3.842, 6.618, -10.676], [1.937, 3.353, -10.525], [5.716, 3.347, -10.497], [0.011, 6.66, -8.322], [3.853, 6.648, -8.295], [1.94, 3.325, -8.194], [5.775, 3.329, -8.174], [1.932, 1.086, -7.477], [0.014, 4.457, -7.466], [5.774, 1.088, -7.472], [3.851, 4.451, -7.446], [1.923, 1.11, -5.104], [0.0, 4.442, -5.104], [5.77, 1.11, -5.104], [3.846, 4.442, -5.104], [3.846, 2.221, -4.318], [1.923, 5.552, -4.318], [0.0, 2.221, -4.318], [-1.923, 5.552, -4.318], [3.846, 2.221, -1.963], [1.923, 5.552, -1.963], [0.0, 2.221, -1.963], [-1.923, 5.552, -1.963], [-1.923, 3.331, -1.178], [-3.846, 6.662, -1.178], [1.923, 3.331, -1.178], [0.0, 6.662, -1.178], [-1.923, 3.331, 1.178], [-3.846, 6.662, 1.178], [1.923, 3.331, 1.178], [0.0, 6.662, 1.178], [0.0, 4.442, 1.963], [1.923, 1.11, 1.963], [3.846, 4.442, 1.963], [5.77, 1.11, 1.963], [0.0, 4.442, 4.318], [1.923, 1.11, 4.318], [3.846, 4.442, 4.318], [5.77, 1.11, 4.318], [1.923, 5.552, 5.104], [3.846, 2.221, 5.104], [-1.923, 5.552, 5.104], [0.0, 2.221, 5.104], [-1.941, 5.558, 7.446], [3.82, 2.228, 7.466], [0.01, 2.212, 7.471], [1.93, 5.538, 7.475], [-1.93, 3.334, 8.185], [-0.01, 6.655, 8.193], [-3.85, 6.659, 8.287], [1.907, 3.332, 8.313], [-1.962, 3.384, 10.515], [3.766, -0.005, 10.523], [0.005, -0.005, 10.664], [1.901, 3.328, 10.697], [5.719, 1.129, 11.258], [3.83, 4.439, 11.454], [-0.038, 4.452, 11.436], [1.911, 1.112, 11.49], [-1.858, 3.345, 12.934], [0.028, 6.567, 12.941], [5.826, 1.073, 13.65], [3.81, 4.394, 13.848], [1.939, 1.122, 13.898], [0.074, 4.375, 13.981], [3.991, 2.155, 14.748], [2.055, 5.689, 14.822], [-0.088, 2.062, 14.816], [-1.912, 5.503, 14.764], [1.956, 3.276, 16.071], [0.02, 6.635, 16.296], [-3.767, 6.61, 16.556], [5.785, 3.281, 16.579], [1.735, 5.286, 17.84], [3.62, 2.092, 17.848], [0.276, 2.328, 17.895], [-1.702, 5.596, 17.92], [5.802, 1.05, 19.008], [3.874, 4.399, 19.099], [0.01, 4.37, 19.604], [1.938, 1.059, 19.575], [2.21, 5.69, 20.767], [4.142, 2.292, 20.758], [-2.156, 5.387, 20.852], [-0.231, 1.954, 20.824], [0.055, 6.611, 22.028], [1.973, 3.284, 21.989], [-1.895, 3.286, 22.483], [-3.82, 6.611, 22.59]]}}], "notes_on_the_results": {"notes": ["a negative interface energy may mean that the two crystals gain by reacting, or may come from where a free chemical potential was put in its range. The barrier is that of the arrangements found, and another search could give a different one", "the search could add or remove atoms at the chemical potentials given, as if from a reservoir, and the interface energy includes what that gained; had the two crystals been their only source, with pure elements left over, the same cells would give 0.57 J/m², or less if those elements reacted in turn"]}, "run_times": ["structure search with the learned potential PET-MAD, 2 runs (112 to 149 atoms): 578 to 1,058 s each on 16 vCPUs (AMD EPYC).", "r²SCAN relaxation in our DFT code (112 atoms): 76 s on 16 vCPUs (AMD EPYC).", "r²SCAN single point in our DFT code (112 atoms): 424 s on 16 vCPUs (Intel Xeon)."]}